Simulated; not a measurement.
{"formula": "La2Ni3PdP4", "space_group": "P-4m2", "property": "relaxed structure and formation energy", "method": {"name": "r²SCAN", "program": "dft", "known_error": "On compounds other than oxides and halides in our tests, it missed measured formation enthalpies by 0.06 eV per atom and volumes by 1.6% on average. Its competing phases and elements may have used any of our builds. Put on one zero, their energies agreed within 0.13 meV per atom in nine of ten, but about one magnetic run in fifty ended in another state."}, "notes": ["A learned potential took the relaxation's first steps, and DFT finished it. No distortion of lower symmetry was looked for, except any that an order of spins or orbitals brings, so the crystal may be unstable against one.", "The hull is built from a list of measured and predicted phases of these elements, in the same method. Most of those were relaxed by a learned potential and then loosely by DFT, which in a few left the potential's cell as it was.", "In our tests the cohesive energies of 22 transition metals missed by 0.4 eV per atom on average, and a compound carries its elements' errors in proportion.", "The states at the Fermi level are averaged over about 0.1 eV.", "A label such as Ni1 counts that element's sites, in the structure's order.", "Our list of phases has no other structure of this formula, so none was compared."], "values": {"formation_energy_eV_per_atom": -1.068, "energy_above_hull_meV_per_atom": 20, "cohesive_energy_eV_per_atom": 5.01, "band_gap_eV": 0.0, "states_at_fermi_level_per_eV_per_atom": 0.37, "unenhanced_sommerfeld_coefficient_mJ_per_K2_per_mol_of_atoms": 0.88, "density_g_per_cm3": 7.08, "volume_Å3_per_atom": 16.05, "magnetic_order": "none", "dimensions_of_bonding": 3, "is_polar": false, "nearest_neighbours_Å": {"Ni–P": 2.3, "Pd–P": 2.44, "La–P": 3.07}, "neighbours": {"La": "8 P (4 at 3.07 and 4 at 3.14 Å), 7 Ni (2 at 3.16, 4 at 3.20 and 1 at 3.25 Å) and 2 Pd at 3.16 Å [1 more P at 3.66 Å]", "Ni1": "4 P at 2.44 Å, 4 Pd at 2.94 Å and 4 La at 3.16 Å [NiP₄ tetrahedron, angles 106 to 117°]", "Ni2": "5 P (4 at 2.30 and 1 at 2.37 Å) and 5 La (4 at 3.20 and 1 at 3.25 Å) [distorted NiP₅ square pyramid]", "Pd": "4 P at 2.44 Å, 4 Ni at 2.94 Å and 4 La at 3.16 Å [PdP₄ tetrahedron, angles 106 to 117°]", "P1 and P2": "4 Ni at 2.30 Å and 4 La at 3.07 Å", "P3": "3 Ni (1 at 2.37 and 2 at 2.44 Å), 2 Pd at 2.44 Å and 4 La at 3.14 Å"}, "shortest_distances_of_other_pairs_Å": {"Ni–Ni": 3.55}, "lowest_mixture_of_other_formulas": [{"formula": "LaNiPdP2", "space_group": "P4/nmm", "share_of_atoms": 0.5, "formation_energy_eV_per_atom": -1.102, "structure_is_from": "OQMD"}, {"formula": "LaNi5P3", "space_group": "Cmcm", "share_of_atoms": 0.335, "formation_energy_eV_per_atom": -0.864, "structure_is_from": "the Materials Project"}, {"formula": "LaP", "space_group": "Fm-3m", "share_of_atoms": 0.098, "formation_energy_eV_per_atom": -1.823, "structure_is_from": "the Materials Project"}, {"formula": "La6Ni6P17", "space_group": "I-43m", "share_of_atoms": 0.067, "formation_energy_eV_per_atom": -1.038, "structure_is_from": "the Materials Project"}], "energy_above_that_mixture_meV_per_atom": 20}, "structure": {"cell": {"a": 4.158, "c": 9.287}, "sites": [["La", "2g", 0, 0.5, 0.2568], ["Ni", "1a", 0, 0, 0], ["Ni", "2g", 0, 0.5, 0.6068], ["Pd", "1b", 0.5, 0.5, 0], ["P", "1c", 0.5, 0.5, 0.5], ["P", "1d", 0, 0, 0.5], ["P", "2g", 0, 0.5, 0.8623]], "relaxed_in": "r²SCAN", "before_relaxation": {"source": "a calculated one from the Alexandria database", "space_group": "P-4m2", "cell": {"a": 4.159, "c": 9.349}, "sites": [["La", "2g", 0, 0.5, 0.2573], ["Ni", "1a", 0, 0, 0], ["Ni", "2g", 0, 0.5, 0.6088], ["Pd", "1b", 0.5, 0.5, 0], ["P", "1c", 0.5, 0.5, 0.5], ["P", "1d", 0, 0, 0.5], ["P", "2g", 0, 0.5, 0.8613]]}}, "notes_on_the_results": {"notes": ["Through its 8 P, La shares faces with 4 La and 5 Ni, edges with 4 La, 2 Ni and 2 Pd, and corners with 4 La, 8 Ni and 4 Pd. Through its 4 P, Ni1 shares edges with 4 La and 4 Pd, and corners with 8 La and 8 Ni (Ni–P–Ni 117 to 122°). Through its 5 P, Ni2 shares faces with 5 La, edges with 4 Ni, and corners with 4 La, 6 Ni (Ni–P–Ni 122 to 129°) and 2 Pd. Through its 4 P, Pd shares edges with 4 La and 4 Ni, and corners with 8 La, 4 Ni and 4 Pd (Pd–P–Pd 117°).", "The formation energy is relative to double hcp La, ferromagnetic fcc Ni, fcc Pd (ferromagnetic in r²SCAN, unlike the real metal; the moments lower that metal by about 10 meV per Pd atom) and black P (measured enthalpies usually start from red P or else from white P, which lies higher).", "No lower state came from starting with parallel or opposed spins."]}, "run_times": {"relaxation_and_ground_state": ["The learned potential PET-OMat, first guess at the structure, which DFT may not use (10 atoms): 10 s on 4 vCPUs (AMD EPYC).", "r²SCAN single point, 12 runs: from 12 s (10 atoms, 196 k-points, light settings) to 57 s (20 atoms, 98 k-points, spin-polarised, light settings) on 4 vCPUs (AMD EPYC), summing to 5.4 min.", "r²SCAN single point (20 atoms, 128 k-points, spin-polarised, light settings): 34 s on 16 vCPUs (AMD EPYC).", "r²SCAN relaxation, 2 runs (10 atoms): 13 s (256 k-points, 6 steps) and 14 s (576 k-points, 4 steps) on 16 vCPUs (AMD EPYC).", "r²SCAN single point with band energies (10 atoms, 294 k-points, bands at 144 k-points): 14 s on 16 vCPUs (AMD EPYC).", "Together these used 42 vCPU-minutes."]}}